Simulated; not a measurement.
{"formula": "CeIr4B4", "space_group": "P4_2/n", "property": "electric field gradients and quadrupole couplings", "method": {"name": "r²SCAN", "program": "dft", "known_error": "These runs use the DFT code's usual PAW data, as the ground state did."}, "notes": ["The gradients are for atoms at rest. Vzz is the tensor's principal value of largest size. A coupling is the size of eQVzz/h, for the isotope's tabulated quadrupole moment Q (Stone, IAEA, INDC(NDS)-0833, 2021).", "Spin–orbit coupling is left out, which can move the gradients at and beside Ce and Ir. In our tests it moved some heavy elements' by next to nothing, and Bi's in Bi₂Se₃ by over half.", "The gradients are those of the magnetic state, whose order, uneven filling of the orbitals or slight distortion can give a site a gradient or an asymmetry that the structure's symmetry forbids. Where it makes a site's atoms differ, the largest is given. An NQR line leaves out the hyperfine field of that order, which would split it.", "The remaining notes are on the crystal's structure and ground state.", "A real form can lie above another if it is made at high pressure or temperature. DFT can also misrank two forms, as r²SCAN puts rutile above anatase, and hcp Co above bcc.", "r²SCAN leaves the 4f electron of trivalent Ce at the Fermi level, which can make an insulator a metal. A partly filled 4f shell has several states in r²SCAN, and a calculation can end in one that is up to 0.1 eV per atom above the lowest.", "r²SCAN can give a metal moments that are too large, or that the real one lacks, and can choose the wrong order."], "caution": "Some of these results are doubtful; see the notes after them.", "values": {"sites": {"Ce": {"Vzz_1e21_V_per_m2": null}, "Ir": {"Vzz_1e21_V_per_m2": -11.9, "asymmetry": 0.87, "Vzz_axis": "towards a neighbouring B", "isotope": "191Ir", "quadrupole_coupling_size_MHz": 235, "highest_NQR_line_MHz": 131}, "B": {"Vzz_1e21_V_per_m2": 1.21, "asymmetry": 0.75, "isotope": "11B", "quadrupole_coupling_size_MHz": 1.19, "highest_NQR_line_MHz": 0.646}}}, "structure": {"origin_choice": 2, "cell": {"a": 7.688, "c": 3.95}, "sites": [["Ce", "2a", 0.25, 0.25, 0.25], ["Ir", "8g", 0.089, 0.6414, 0.1416], ["B", "8g", 0.0291, 0.9081, 0.1427]], "relaxed_in": "r²SCAN", "starting_structure": "a calculated one from the Materials Project"}, "ground_state": {"method": "r²SCAN", "program": "dft", "energy_above_hull_meV_per_atom": 9, "magnetic_order": "antiferromagnetic"}, "notes_on_the_results": {"notes": ["In 10²¹ V/m², Vzz comes out as +13.4 (asymmetry 0.13) at Ce. That isn't given as a value, since the f shell may be partly filled, and this calculation can't be relied on for which of its orbitals are filled.", "The gradient at Ir is less sure than the known error says.", "At B, a coarser mesh of k-points may change the gradient by up to a quarter, or by 0.04 × 10²¹ V/m² where it is small.", "Where the asymmetry is near 1, Vzz's sign and axis say little.", "The remaining notes are on the crystal's structure and ground state.", "The crystal lies 9 meV per atom above another structure of this formula, one from our own calculations in space group P-1.", "In its magnetic order, a distortion strains the crystal by up to 0.3% and shifts atoms by up to 0.03 Å, which is averaged out in the structure that is given."]}, "run_times": {"this_property": ["r²SCAN single point with electric field gradients (36 atoms, 240 k-points, spin-polarised): 3.4 min on 16 vCPUs (Intel Xeon).", "r²SCAN single point with electric field gradients on a coarser k-mesh as a check, 2 runs (36 atoms, 108 k-points, spin-polarised): 80 s to 2.5 min each on 16 vCPUs (Intel Xeon).", "Together these used 1.9 vCPU-hours."]}}